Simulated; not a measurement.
{"formula": "FeInZrSe3", "space_group": "Cmcm", "property": "magnetic ground state among collinear orders", "method": {"name": "r²SCAN", "program": "dft", "known_error": "On metals of V to Ni other than oxides and halides in our tests, it told rightly whether a magnet has a net moment or is an antiferromagnet in 82 of 96, made strong magnets' net moments 14% too large on average, and gave moments to 13 of 22 that have no magnetic order. Its competing phases and elements may have used any of our builds. Put on one zero, their energies agreed within 0.13 meV per atom in nine of ten, but about one magnetic run in fifty ended in another state."}, "notes": ["The moments are spins alone, and a site's is that within a sphere whose radius is about 0.4 of its atom's shortest bond.", "A label such as Se1 counts that element's sites, in the structure's order.", "Plain r²SCAN's moments in the antiferromagnetic metals that we tested were about right where the measured ones are large, but 1 to 2 μB too high where those are about 2 μB or less. Plain r²SCAN also gives moments, small or large, to many metals that have no magnetic order.", "Without a U, r²SCAN can turn an insulating sulfide or selenide with moments into a metal, as r²SCAN did GaV₄S₈ in our tests, though most such metals had no gap in HSE06 either.", "r²SCAN puts the magnetic metals Cr, Fe and Co too low in energy beside many of their compounds, so this crystal's energy above the hull may be too high."], "caution": "Some of these results are doubtful; see the notes after them.", "structure": {"cell": {"a": 3.835, "b": 14.761, "c": 10.067}, "sites": [["Fe", "4c", 0, 0.47, 0.25], ["In", "4c", 0, 0.7527, 0.25], ["Zr", "4a", 0, 0, 0], ["Se", "4c", 0, 0.0748, 0.25], ["Se", "8f", 0, 0.3734, 0.0558]], "relaxed_in": "r²SCAN", "starting_structure": "a calculated one from the Alexandria database"}, "values": {"magnetic_order": "antiferromagnetic", "kind_of_order_is_decided_in_this_method": false, "net_moment_μB_per_formula_unit": 0.0, "site_moments_μB": {"Fe": [2.98, -2.98], "Zr": [0.24, -0.24], "Se1": [0.06, -0.06], "Se2": [0.04, -0.04]}, "list_of_orders": [{"order": "the ground state's order (spins opposed in none of the Fe–Fe pairs at 3.83 Å, none at 5.11 Å and all at 7.64 Å)", "energy_meV_per_magnetic_atom": -1.3}, {"order": "parallel spins", "energy_meV_per_magnetic_atom": 0}, {"order": "spins opposed in half of the Fe–Fe pairs at 3.83 Å, none at 5.11 Å and 1/4 at 7.64 Å", "energy_meV_per_magnetic_atom": 23}, {"order": "spins opposed in all of the Fe–Fe pairs at 3.83 Å, all at 5.11 Å and half at 7.64 Å", "energy_meV_per_magnetic_atom": 30}]}, "ground_state": {"method": "r²SCAN", "program": "dft", "energy_above_hull_meV_per_atom": 124}, "notes_on_the_results": {"notes": ["By their coarse meshes of k-points, the list's energies can be several meV off.", "The magnetic order is undecided, since the lowest states are too close to rank with confidence. One of them has a net moment of 3.0 μB per formula unit, and the values are for another. Spins are parallel out to 6.39 Å, and opposed in all of the Fe–Fe pairs at 7.63 Å and in none at 7.67 Å. The spins form alternating (012) layers, 2.4 Å apart.", "This is the lowest state found from 11 collinear starts. The list's distances and energies, per Fe, are from rougher runs with fewer k-points, on the structure relaxed from parallel spins. With the two compared states relaxed and with the full k-points, this state lies 0.8 meV per Fe below parallel spins. The list leaves out further states, from +31 up."]}}